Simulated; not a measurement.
{"formula": "Lu2Sn2O7", "space_group": "Fd-3m", "property": "vacancy", "of": {"defect": "Sn vacancy", "charge": 0}, "method": {"name": "r²SCAN supercell, relaxed in a fixed cell", "program": "dft", "known_error": "In 25 pure metals the vacancy's energy was 0.3 eV from the measured one on average and up to 1.1 eV off, and five vacancies other than O's in compounds with a gap were 0.2 to 1.1 eV too low; no alloy or metallic compound was checked, and of magnetic compounds only two oxides, whose O vacancies were 0.3 and 0.9 eV too high."}, "notes": ["Those differ slightly, which adds to the error of any difference between the runs, and can by itself fail a check.", "It is in a supercell of 88 atoms that repeats every 10.3 Å.", "In the compound the chemical potential of Sn is at most its element's, and wherever it is lower, the vacancy costs less by as much.", "Only the neutral defect was calculated, though in a crystal with a gap a charged one may cost less.", "The values leave out spin–orbit coupling.", "The remaining notes are on the crystal's structure and ground state.", "The gap in r²SCAN is typically 20 to 30% too narrow, by our tests."], "caution": "Some of these results are doubtful; see the notes after them.", "structure": {"origin_choice": 2, "cell": {"a": 10.3}, "sites": [["Lu", "16c", 0, 0, 0], ["Sn", "16d", 0.5, 0.5, 0.5], ["O", "8a", 0.125, 0.125, 0.125], ["O", "48f", 0.4098, 0.125, 0.125]], "relaxed_in": "r²SCAN", "starting_structure": "a calculated one from the Materials Project"}, "values": {"formation_energy_with_its_atom_put_in_its_element_eV": 10.26, "the_same_with_no_atom_moved_eV": 12.48, "element_as": "grey Sn (space group Fd-3m)", "change_of_net_moment_muB": 2.0}, "ground_state": {"method": "r²SCAN", "program": "dft", "energy_above_hull_meV_per_atom": 0, "magnetic_order": "none"}, "notes_on_the_results": {"notes": ["Relaxing moves the nearest atoms: 6 O by between 0.47 Å inwards and 0.45 Å outwards. That counts only the distance from the site, and the whole move is up to 0.95 Å. The distances that shorten by 0.4 Å or more, to under 3.6 Å, are 1 O–O from 3.13 to 1.31 Å, 2 O–Sn from 3.95 to 3.08 Å and 2 O–Sn from 3.95 to 3.46 Å.", "The crystal's gap in r²SCAN is 3.47 eV, and the vacancy leaves 1.0 electrons in it, about 0.3 eV above the valence band, and 1.0 empty states in it, about 1.0 eV above the valence band, and 1.0 empty states in it, about 1.5 eV above the valence band.", "Many real oxides, nitrides and halides trap a hole on one or two anions beside a cation's vacancy, and a functional without exact exchange tends to spread it. So such a vacancy's empty levels may lie much deeper in the gap, and nothing here shows that it is a shallow acceptor.", "One Lu lies 8.9 Å away, about as far as the supercell reaches, yet its bond to one O, which is 6.5 Å from the defect, goes from 2.45 to 2.56 Å. So the distortion may be that of the defect and its copies together, and a lone one's may differ. A learned potential (PET-OMat) gave DFT its first guess. It also pushed the atoms around this vacancy to look for other minima, and the lowest that it reached in that way led DFT to the form that counts. Such a search can miss a still lower one. Four further starting structures for DFT had a new bond or two between the vacancy's anions. Those gave no clearly lower form. Also relaxed: the same site from a starting structure with bonded anions, 0.51 eV higher (its largest move is O's 0.74 Å, its shortest new contact is O–O at 1.25 Å and its highest filled level lies about 0.7 eV above the valence band); the same site from the undistorted crystal, 1.12 eV higher (its largest move is O's 0.24 Å); the same site from a starting structure with bonded anions, 1.24 eV higher (its largest move is O's 1.09 Å, its shortest new contact is O–O at 1.48 Å and its highest filled level lies about 0.9 eV above the valence band); the same site from a starting structure with bonded anions, 1.28 eV higher."]}, "run_times": {"this_property": ["The learned potential PET-OMat, relaxations of a supercell with a vacancy (87 atoms, 1 defect position): 61 s on 16 vCPUs (Intel Xeon).", "r²SCAN relaxation in a fixed cell, 11 runs (2×2×2 k-mesh): from 36 s (87 atoms, 6 steps) to 2.9 min (87 atoms, spin-polarised, 11 steps) on 16 vCPUs (AMD EPYC), summing to 18 min.", "r²SCAN single point, 18 runs (87 atoms, spin-polarised): from 43 s (2×2×2 k-mesh) to 2.9 min (3×3×3 k-mesh) on 16 vCPUs (AMD EPYC), summing to 20 min.", "r²SCAN single point, 2 runs (22 atoms): 7 s (32 k-points) and 8 s (108 k-points) on 4 vCPUs (AMD EPYC).", "r²SCAN single point, 2 runs (87 atoms, 2×2×2 k-mesh, spin-polarised): 3.9 to 4.4 min each on 16 vCPUs (AMD EPYC).", "Together these used 13 vCPU-hours.", "Its runs, timed or not, include those on the perfect crystal, but not any shared ones behind its element's energy."]}}